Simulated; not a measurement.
{"formula": "RbSc(SO4)2", "space_group": "P-3m1", "property": "band gap under pressure", "method": {"name": "r²SCAN, from cells of slightly less and more volume with the shape and atoms relaxed, at 0 K", "program": "dft", "known_error": "In our tests of r²SCAN on nine mostly stiff crystals without moments, the gap's dE/d ln V was on average 1.0 eV from the measured one and its dE/dP 7 meV per GPa, though a soft crystal's error per GPa can be many times that."}, "notes": ["The remaining notes are on the crystal's structure and ground state.", "The gap in r²SCAN is typically 20 to 30% too narrow, by our tests."], "caution": "Some of these results are doubtful; see the notes after them.", "values": {"gap_slope_with_pressure_meV_per_GPa": 9.8, "gap_slope_with_log_volume_eV": -0.24, "least_direct_gap_slope_with_log_volume_eV": -0.6, "hydrostatic_bulk_modulus_GPa": 24.6}, "structure": {"cell": {"a": 5.261, "c": 7.979}, "sites": [["Rb", "1a", 0, 0, 0], ["Sc", "1b", 0, 0, 0.5], ["S", "2d", "1/3", "2/3", 0.2777], ["O", "2d", "1/3", "2/3", 0.0965], ["O", "6i", 0.1809, 0.8191, 0.343]], "relaxed_in": "r²SCAN", "starting_structure": "a calculated one from the Materials Cloud three-dimensional crystals database, as copied in the data set Massive Atomic Diversity"}, "ground_state": {"method": "r²SCAN", "program": "dft", "energy_above_hull_meV_per_atom": 10, "band_gap_eV": 4.75, "magnetic_order": "none"}, "notes_on_the_results": {"notes": ["With 2% less and more volume (steps of 0.02 in ln V), and the shape and atoms relaxed, the pressure changes by +0.53 and −0.45 GPa, which is a bulk modulus of 24.6 GPa. Each 1% of volume changes a by 0.09% and c by 0.81%.", "The r²SCAN gap changes by +5 meV when squeezed and by −4 meV when stretched, so dE/d ln V is −0.24 eV and dE/dP is 9.8 meV per GPa.", "The least direct gap changes by +12 meV when squeezed and by −12 meV when stretched, so its dE/d ln V is −0.60 eV and its dE/dP is 24.5 meV per GPa.", "Its elastic constants didn't settle whether the structure is mechanically stable, and these results are for it with its symmetry kept.", "A slope of under 1 eV in the volume is within the method's error, so even its sign is unsure.", "The remaining notes are on the crystal's structure and ground state.", "The crystal lies 10 meV per atom above another structure of this formula, one from OQMD in space group P-3."]}, "run_times": {"this_property": ["r²SCAN relaxation in a fixed cell, 5 runs (12 atoms, 240 k-points): from 5 s (2 steps) to 10 s (3 steps) on 16 vCPUs (AMD EPYC), summing to 44 s.", "r²SCAN single point with band energies, 3 runs (12 atoms, 75 k-points, bands at 24 k-points): 7 to 8 s each on 4 vCPUs (AMD EPYC), summing to 23 s.", "Together these used 13 vCPU-minutes."]}}